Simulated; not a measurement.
{"formula": "NaCa2YCl8", "space_group": "P2/m", "property": "refractive index and optical absorption", "method": {"name": "r²SCAN+rVV10 by independent particles, moved to HSE06's gap, without excitons, local fields, phonons or spin–orbit coupling", "program": "dft", "known_error": "In our tests on 54 crystals with direct gaps over 1.2 eV, it missed the refractive index measured below the gap by 3% on average, while Abbe numbers were about a quarter too high, and absorption near the edge was often only half the measured."}, "notes": ["The onsets rest on HSE06's gap, which is too narrow in such halides, and leave out excitons, which lower a real edge and so take back part of that error. In our tests on five, that gap lay from 1.5 eV under the measured edge of absorption to 0.3 above it.", "The remaining notes are on the crystal's structure and ground state.", "The gap of a halide in r²SCAN+rVV10 is typically 25 to 35% too narrow, by our tests."], "values": {"refractive_index_at_long_wavelengths": 1.68, "electronic_permittivity": 2.83, "refractive_index_at_589_nm": 1.71, "refractive_index_at_589_nm_by_polarisation": {"at 41° from c": 1.69, "at 41° from a": 1.7, "along b": 1.72}, "birefringence_at_long_wavelengths": 0.028, "birefringence_at_589_nm": 0.03, "abbe_number": 43, "onset_of_direct_absorption_at_1_per_μm_eV": 6.35, "onset_above_band_gap_eV": 0.12, "onset_of_direct_absorption_at_10_per_μm_eV": 6.56, "direct_absorption_at_589_nm_per_μm": 0, "efficiency_of_an_ideal_solar_cell_0.5_μm_thick_by_direct_absorption_percent": 0.0}, "structure": {"cell": {"a": 6.128, "b": 8.213, "c": 6.448, "beta": 90.36}, "sites": [["Na", "1a", 0, 0, 0], ["Ca", "2l", 0.5, 0.2414, 0.5], ["Y", "1b", 0, 0.5, 0], ["Cl", "2m", 0.2631, 0, 0.3376], ["Cl", "2n", 0.2579, 0.5, 0.3367], ["Cl", "4o", 0.2366, 0.2653, 0.8406]], "relaxed_in": "r²SCAN+rVV10", "starting_structure": "a calculated one from the Alexandria database"}, "ground_state": {"method": "r²SCAN+rVV10", "program": "dft", "energy_above_hull_meV_per_atom": 17, "magnetic_order": "none"}, "notes_on_the_results": {"notes": ["Every transition is moved up by 0.94 eV, which makes the least direct gap 6.31 eV, as in HSE06. The band gap in HSE06 is 6.23 eV, and without phonons nothing is absorbed between the two.", "The transition across r²SCAN+rVV10's least direct gap, at Γ, is weak: its Kane energy 2|p|²/m is 0.09 eV, as a mean over polarisations. The first transition at that point whose mean Kane energy is 1 eV or more lies 1.11 eV higher.", "The polarisations' onsets lie close together: their spread, from where one reaches 1 per μm to where all do, is 0.05 eV.", "Up to 13 eV, the mean ε₂, smoothed by 0.1 eV, has peaks of 2.0 at 7.0 eV, 3.6 at 8.9 eV and 4.1 at 9.9 eV."]}, "run_times": {"this_property": ["HSE06 single point with band energies (12 atoms, 3×3×3 k-mesh, bands at 9 k-points): 9 s on 16 vCPUs (AMD EPYC).", "r²SCAN+rVV10 single point with independent-particle optics (12 atoms, 60 k-points, 122 bands, k·p interpolation between the k-points): 49 s on 4 vCPUs (AMD EPYC).", "r²SCAN+rVV10 single point with independent-particle optics (12 atoms, 60 k-points, 1 k-point for the optics, 48 empty bands): 22 s on 4 vCPUs (AMD EPYC).", "Together these used 7.1 vCPU-minutes."]}}